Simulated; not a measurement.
{"formula": "Tl2AcSbS4", "space_group": "Imma", "property": "relaxed structure and formation energy", "method": {"name": "r²SCAN+rVV10", "program": "our DFT code", "known_error": "On compounds with a large volume per atom in our tests, it missed measured formation enthalpies by 0.06 eV per atom and volumes by 1.7% on average."}, "notes": ["A learned potential took the relaxation's first steps, and DFT finished it. No distortion of lower symmetry was looked for, except any that an order of spins or orbitals brings, so the crystal may be unstable against one.", "The values with spin–orbit coupling rest on a further run, with no atom moved. All the others leave it out. In our tests on six compounds, our DFT code and VASP differed by 0.01 eV per atom on average in the coupling's effect on the formation energy.", "The hull is built from a list of measured and predicted phases of these elements, in the same method. Most of those were relaxed by a learned potential and then loosely by DFT, which in a few left the potential's cell as it was.", "Without spin–orbit coupling, which lowers free atoms of Tl, Pb, Bi and Po, the cohesive energy is too high.", "A label such as Tl1 counts that element's sites, in the structure's order.", "The formation energy is relative to hcp Tl, fcc Ac, rhombohedral Sb and orthorhombic S₈.", "Our list of phases has no other structure of this formula, so none was compared.", "Actinium has no stable isotope, so this crystal is radioactive.", "Without spin–orbit coupling, a narrow gap in r²SCAN+rVV10 of a compound of Sb, Te, Hg or Tl can be too wide as well as too narrow.", "With spin–orbit coupling a gap in r²SCAN+rVV10 is usually too narrow, so it needn't be nearer the real one than the gap without."], "structure": {"cell": {"a": 8.332, "b": 8.853, "c": 12.127}, "sites": [["Tl", "4a", 0, 0, 0], ["Tl", "4c", 0.25, 0.25, 0.25], ["Ac", "4b", 0, 0, 0.5], ["Sb", "4d", 0.25, 0.25, 0.75], ["S", "8h", 0, 0.0355, 0.7435], ["S", "8i", 0.2345, 0.25, 0.52]], "relaxed_in": "r²SCAN+rVV10", "before_relaxation": {"source": "a calculated one from the Alexandria database", "space_group": "Imma", "cell": {"a": 8.462, "b": 8.888, "c": 12.25}, "sites": [["Tl", "4a", 0, 0, 0], ["Tl", "4c", 0.25, 0.25, 0.25], ["Ac", "4b", 0, 0, 0.5], ["Sb", "4d", 0.25, 0.25, 0.75], ["S", "8h", 0, 0.0363, 0.7422], ["S", "8i", 0.2316, 0.25, 0.5206]]}}, "values": {"formation_energy_eV_per_atom": -1.018, "energy_above_hull_meV_per_atom": 77, "cohesive_energy_eV_per_atom": 3.97, "band_gap_eV": 0.84, "gap_is_direct": true, "least_direct_gap_eV": 0.84, "density_g_per_cm3": 6.58, "volume_Å3_per_atom": 27.95, "magnetic_order": "none", "formation_energy_with_spin_orbit_eV_per_atom": -0.976, "band_gap_with_spin_orbit_eV": 0.63, "least_direct_gap_with_spin_orbit_eV": 0.63, "dimensions_of_bonding": 3, "is_polar": false, "nearest_neighbours_Å": {"Sb–S": 2.79, "Ac–S": 2.96, "Tl–S": 3.13}, "neighbours": {"Tl1": "6 S (2 at 3.13 and 4 at 3.14 Å) [TlS₆ octahedron, angles 82 to 98°]", "Tl2": "6 S at 3.28 Å [TlS₆ octahedron, angles 79 to 101°]", "Ac": "6 S (4 at 2.96 and 2 at 2.97 Å) [AcS₆ octahedron, angles 81 to 99°]", "Sb": "6 S (2 at 2.79 and 4 at 2.82 Å) [SbS₆ octahedron, angles 85 to 95°]", "S1": "2 Sb at 2.82 Å, 1 Ac at 2.97 Å and 3 Tl (1 at 3.13 and 2 at 3.28 Å)", "S2": "1 Sb at 2.79 Å, 2 Ac at 2.96 Å and 3 Tl (2 at 3.14 and 1 at 3.28 Å)"}, "lowest_mixture_of_other_formulas": [{"formula": "TlAc5S8", "space_group": "I-4", "share_of_atoms": 0.35, "formation_energy_eV_per_atom": -2.343, "structure_is_by_analogy": true}, {"formula": "Tl3SbS3", "space_group": "R3m", "share_of_atoms": 0.35, "formation_energy_eV_per_atom": -0.427, "structure_is_from": "the Materials Project"}, {"formula": "TlSbS2", "space_group": "P-1", "share_of_atoms": 0.3, "formation_energy_eV_per_atom": -0.419}], "energy_above_that_mixture_meV_per_atom": 77}, "notes_on_the_results": {"notes": ["Through its 6 S, Tl1 shares edges with 6 Tl, 2 Ac and 4 Sb, and corners with 6 Ac. Through its 6 S, Tl2 shares edges with 6 Tl, 4 Ac and 2 Sb, and corners with 6 Sb. Through its 6 S, Ac shares edges with 6 Tl, 2 Ac and 4 Sb, and corners with 6 Tl. Through its 6 S, Sb shares edges with 6 Tl, 4 Ac and 2 Sb, and corners with 6 Tl.", "No moments survive from a start with parallel spins.", "The band gap is direct, at Γ."]}, "run_times": {"relaxation_and_ground_state": ["The learned potential PET-MAD, first guess at the structure, which DFT may not use (16 atoms): 12 s on 4 vCPUs (Intel Xeon).", "Our DFT code, r²SCAN+rVV10 single point, 2 runs (16 atoms, 3×3×3 k-mesh): 42 s and 1.7 min (spin-polarised) on 4 vCPUs (Intel Xeon).", "Our DFT code, r²SCAN+rVV10 single point (16 atoms, 128 k-points): 24 s on 16 vCPUs (Intel Xeon).", "Our DFT code, r²SCAN+rVV10 relaxation, 2 runs (16 atoms): 36 s (108 k-points, 2 steps) and 3.0 min (48 k-points, 9 steps) on 16 vCPUs (Intel Xeon).", "Our DFT code, r²SCAN+rVV10 single point with band energies (16 atoms, 48 k-points, bands at 70 k-points): 34 s on 16 vCPUs (Intel Xeon).", "Our DFT code, r²SCAN+rVV10 single point with band energies (16 atoms, 48 k-points, bands at 4 k-points): 54 s on 4 vCPUs (Intel Xeon).", "Our DFT code, r²SCAN+rVV10+SOC single point with band energies, 2 runs (16 atoms, 3×3×3 k-mesh): 91 s (bands at 8 k-points) and 9.2 min (with a search for the band edges over many further k-points) on 16 vCPUs (Intel Xeon).", "Together these used 4.3 vCPU-hours."]}}